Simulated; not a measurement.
{"formula": "CsYGeBr6", "space_group": "P312", "property": "effective masses", "method": {"name": "r²SCAN+rVV10 without spin–orbit coupling or phonons, as the bare bands' conductivity masses, averaged over each edge's carriers at 300 K", "program": "The DFT code and BoltzTraP2 26.3.1", "known_error": "We have no test on bands as narrow as its holes', whose masses depend strongly on the functional, and whose real carriers often hop as small polarons, while in our tests the electrons' masses of 12 semiconductors were 8% off HSE06's."}, "notes": ["A carrier's mass is the harmonic mean over directions.", "The distance to the next band is the least at one k-point, among the states within 0.1 eV of the edge.", "A density-of-states mass gives the effective density of states at 300 K, and can lie under the conductivity mass where a band isn't parabolic.", "Coordinates of k are in the reciprocal axes of the conventional cell.", "The remaining notes are on the crystal's structure and ground state.", "The gap of a halide in r²SCAN+rVV10 is typically 25 to 35% too narrow, by our tests."], "values": {"electron_mass_mₑ": 2.3, "electron_masses_by_direction_mₑ": {"in the ab plane": 2.0, "along c": 3.1}, "electron_density_of_states_mass_mₑ": 2.9, "effective_density_of_conduction_states_at_300_K_per_cm3": 1.3e+20, "conduction_bottom_at": "near k = (0.67, −0.33, 0.26)", "distance_to_the_next_conduction_band_eV": 0.18, "hole_mass_mₑ": 21, "hole_masses_by_direction_mₑ": {"in the ab plane": 16, "along c": 43}, "hole_density_of_states_mass_mₑ": 17, "effective_density_of_valence_states_at_300_K_per_cm3": 1.7e+21, "valence_top_at": "H", "distance_to_the_next_valence_band_eV": 0.92}, "structure": {"cell": {"a": 7.22, "c": 7.917}, "sites": [["Cs", "1a", 0, 0, 0], ["Y", "1d", "1/3", "2/3", 0.5], ["Ge", "1f", "2/3", "1/3", 0.5], ["Br", "6l", 0.0003, 0.3713, 0.296]], "relaxed_in": "r²SCAN+rVV10", "starting_structure": "a calculated one from the Alexandria database"}, "ground_state": {"method": "r²SCAN+rVV10", "program": "dft", "energy_above_hull_meV_per_atom": 44, "magnetic_order": "none"}, "run_times": {"this_property": ["r²SCAN+rVV10 single point with band energies, 3 runs (9 atoms, 48 k-points): from 9 s (bands at 1 k-point) to 16 s (bands at 33 k-points) on 4 vCPUs, summing to 35 s.", "r²SCAN+rVV10 single point with band energies, 3 runs (9 atoms, 48 k-points): from 9 s (bands at 177 k-points) to 25 s (bands at 320 k-points) on 16 vCPUs, summing to 56 s.", "BoltzTraP2, band interpolation and Boltzmann transport (9 atoms, 4 bands, 193 irreducible k-points): 5 s on 4 vCPUs (Intel Xeon).", "Together these used 18 vCPU-minutes."]}}